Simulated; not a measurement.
{"formula": "La2Pt6GeB", "space_group": "I4mm", "property": "plasma frequency and Fermi velocity", "method": {"name": "r²SCAN", "program": "The DFT code and BoltzTraP2 26.3.1", "known_error": "In our tests on 28 metals, its plasma frequencies missed the measured ones by 13% in the median and were mostly too high, most of all in the magnets Fe and FeSn, at 1.7 and 2.6 times the measured."}, "notes": ["BoltzTraP2 interpolated the bands from 114 irreducible k-points. The sums over the Fermi surface are at 300 K, without spin–orbit coupling. The plasma frequency is Drude's, unscreened. All electrons are taken to have one mean free path λ, which isn't calculated. Correlations that make electrons heavier are left out."], "structure": {"cell": {"a": 5.83, "c": 10.733}, "sites": [["La", "4b", 0, 0.5, 0], ["Pt", "2a", 0, 0, 0.0531], ["Pt", "2a", 0, 0, 0.5735], ["Pt", "8c", 0.2385, 0.2385, 0.7512], ["Ge", "2a", 0, 0, 0.3548], ["B", "2a", 0, 0, 0.8546]], "relaxed_in": "r²SCAN", "starting_structure": "a calculated one from the Alexandria database"}, "values": {"plasma_frequency_eV": 3.7, "rms_fermi_velocity_1e5_m_per_s": 4.72, "resistivity_times_mean_free_path_1e-16_ohm_m2": 19.0, "lowest_plasma_frequency_eV": 3.13, "highest_plasma_frequency_eV": 4.64, "resistivity_times_mean_free_path_along_best_axis_1e-16_ohm_m2": 12.8, "resistivity_times_mean_free_path_along_worst_axis_1e-16_ohm_m2": 25.2}, "ground_state": {"method": "r²SCAN", "program": "dft", "energy_above_hull_meV_per_atom": 37, "magnetic_order": "none"}, "notes_on_the_results": {"notes": ["The plasma frequency is 3.13 eV in the ab plane and 4.64 along c, with a root mean square of 3.70. On their own k-mesh, these sums have 0.43 states per eV and atom at the Fermi level.", "The resistivity times λ is 25.2 × 10⁻¹⁶ Ω m² in the ab plane and 12.8 along c, with a harmonic mean of 19.0."]}, "run_times": {"this_property": ["r²SCAN single point with band energies (10 atoms, 245 k-points, bands at 50 k-points): 17 s on 4 vCPUs (AMD EPYC).", "r²SCAN single point with band energies, 2 runs (10 atoms, 245 k-points): 14 s (bands at 114 k-points) and 33 s (bands at 320 k-points) on 16 vCPUs (AMD EPYC).", "BoltzTraP2, band interpolation and Boltzmann transport, 2 runs (10 atoms): 6 s (5 bands, 50 irreducible k-points) and 6 s (6 bands, 114 irreducible k-points) on 4 vCPUs (AMD EPYC).", "Together these used 14 vCPU-minutes."]}}